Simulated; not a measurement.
{"film": "amorphous In–Zn oxide (In:Zn = 1:2)", "defect": "an oxygen vacancy", "method": "Plane-wave PAW DFT in VASP 6.6.1, with the potentials In_d, Ga_d_GW, Zn, O and H, at 450 eV, in a periodic amorphous cell of about 72 metal atoms, made self-consistent at the one k-point (¼, ¼, ¼). Each run begins with a rough one in PBEsol, which in a charged cell gives a BRMIX warning, as it starts from neutral atoms. Every run is a single point at a structure that r²SCAN relaxed in our DFT code, in a cell that a learned potential had quenched. A defect's structure is a minimum from a search about one site. It needn't be the lowest there, nor its charge the stable one. The cell has one defect for about 100 O, and a uniform background cancels any charge. Its O are matched to the perfect film's by the least movement, which also names any vacant site, and a distance from the defect is from the nearest of that site and its H. r²SCAN and LAK are meta-GGAs, and HSE06 is a screened hybrid. A quadrupole coupling, as NMR sees it, is C_Q = eQV_zz/h, where V_zz is the largest principal value in size of the electric field gradient at the nucleus, with the atoms at rest and no spin. η is that tensor's asymmetry, from 0 to 1, and near 1 the sign of C_Q means little. Q is 2.85783 for ²H, −25.58 for ¹⁷O, 772 for ¹¹⁵In, 107 for ⁷¹Ga and 122 for ⁶⁷Zn, in mb (Pyykkö, Mol. Phys. 116, 1328, 2018), the last good to 8%. The cores are frozen, so their polarisation is left out. The atoms described are any H, any hydroxyl's O, the nearest metal to any H on metal and, where electrons are trapped, the nearby metal or pair of metals whose spheres gain most s electrons in r²SCAN. Beside an H, those must also match the metals that hold the electrons in our DFT code. If that leaves no O or no metal, the most changed one is added, which is that within 4 Å whose 1s level the defect moves most, up or down. In, Ga and Zn count as bonded to O within 2.65, 2.35 and 2.5 Å, and to H within 2.45, 2.2 and 2.25, and H to O within 1.3.", "film's_making": "The film is modelled by 7 cubic, periodic and stoichiometric cells of 156 atoms, with no surface and no hydrogen of their own. A learned potential cooled each from a melt, at 10 K/ps from 1,900 to 700 K, at no pressure. 1 more of this film's cells was dropped for beginning to crystallise. r²SCAN relaxed the cells to zero pressure, though a cube keeps a shear stress of about 1 GPa, and aged them: it put a vacancy (neutral, and +2) or a proton at each O, or a hydride beside each metal atom, relaxed, undid that and relaxed again, and kept any form that was over 0.04 eV lower with no O–O or metal–metal bond. A wider search can still find lower ones. A sputtered or ALD film isn't made so, and its structure may differ.", "known_errors": "Against PySCF's r²SCAN with all electrons in 11 small molecules, the gradients at In, Ga and Zn were on average 10 to 12% too small with the usual potentials, and 2 to 4% with semicore ones, which free the next s and p shells. With either they were about 4% too small at O, and 3% too large at H. In four cells of amorphous InGaZnO₄, semicore potentials raised In's by 10%, Ga's by 9% and Zn's by 4%. No value here is corrected for that. In five defects' cells with the usual potentials, a cutoff of 600 eV or four k-points moved an element's in r²SCAN by under 1% on average. No larger cell was tried, and no second code has repeated a film.", "lab_check": "Against seven measured couplings of Zn, Ga and O in crystalline oxides and hydroxides, r²SCAN's median miss was 20%, which misses our bar of 15%, LAK's 20% and HSE06's 18%. r²SCAN's were 20 to 26% too small at three Ga, 43% at the one Zn, and up to 17% too large at three O. With semicore potentials, which we tried afterwards, its median miss was 18%. We found none at In or H, or in a film.", "series": "Quadrupole couplings: oxygen vacancies in amorphous In–Zn oxide (In:Zn = 1:2)", "cell": {"name": "cell 7, site 91", "atoms_with_no_defect": "In24 Zn48 O84", "side_Å": 12.44, "film's_density_g/cm³": 6.17}, "charge": "+2", "metals_about_the_vacant_site_in_the_perfect_film": "Zn4", "atoms_within_4_Å_of_the_defect_or_described_below,_by_their_numbers_in_this_cell,_xyz_in_Å": "the vacant site: 0.00 0.00 0.00; Zn 41: 1.69 -0.81 -0.77; Zn 27: -0.46 -2.31 0.03; O 89: 2.07 -0.38 1.19; O 149: 0.19 -1.65 -1.82; O 108: -2.24 -1.47 -0.11; Zn 36: -2.67 0.28 0.61; Zn 31: 1.25 2.27 -1.05; O 107: 2.38 0.83 -1.59; O 80: -2.26 1.96 -0.23; O 130: 0.11 -2.24 2.04; O 85: 0.87 2.86 0.74; Zn 62: 2.15 1.61 1.51; In 12: 1.11 -0.56 3.06; Zn 54: -0.36 -0.58 -3.27; Zn 57: -1.15 3.12 0.82; O 151: -2.11 0.12 -2.81; O 113: 2.39 -2.61 -0.51; O 90: -0.35 0.91 3.48; O 104: 0.00 2.76 -2.36; Zn 61: -1.70 -1.84 2.68; O 154: -2.73 -0.19 2.50; In 15: -2.15 2.27 -2.37", "about_this_form": ["The film doesn't go back once this defect is undone, so its changes include a lasting rearrangement."], "nuclei": [{"nucleus": "¹⁷O of atom 130", "is": "the most changed O within 4 Å", "neighbours_(and_how_many_O_each_metal_has)": "Zn at 1.96 Å (4 O), Zn at 2.09 Å (4 O), Zn at 2.10 Å (4 O), In at 2.21 Å (5 O)", "from_the_defect_Å": 3.03, "in_the_perfect_film": "Zn at 1.92 Å (4 O), Zn at 1.94 Å (4 O), In at 2.15 Å (6 O)", "moved_from_there_Å": 0.57, "in_the_perfect_film_in_r²SCAN": {"C_Q_MHz": 4.47, "η": 0.43}, "C_Q_MHz": {"r²SCAN": 2.89, "LAK": 2.8, "HSE06": 2.96}, "η": {"r²SCAN": 0.4, "LAK": 0.42, "HSE06": 0.4}}, {"nucleus": "⁶⁷Zn of atom 31", "is": "the most changed metal within 4 Å", "neighbours": "O at 1.87, 1.91 and 1.93 Å; nearest metal Zn at 2.79 Å", "from_the_defect_Å": 2.8, "in_the_perfect_film": "O at 1.89, 2.00, 2.01 and 2.03 Å; nearest metal Zn at 2.60 Å", "moved_from_there_Å": 0.81, "in_the_perfect_film_in_r²SCAN": {"C_Q_MHz": 16.9, "η": 0.99}, "C_Q_MHz": {"r²SCAN": 53.5, "LAK": 54.5, "HSE06": 53.9}, "η": {"r²SCAN": 0.05, "LAK": 0.04, "HSE06": 0.04}}], "other_atoms_within_4_Å": {"columns": "the atom (and its neighbours), its distance from the defect in Å, C_Q in MHz in the perfect film in r²SCAN, the same here in r²SCAN, LAK and HSE06, and η here in r²SCAN", "rows": ["Zn 41 (4 O) 2.02 -10.2 29.2 29.8 29.5 0.45", "Zn 27 (4 O, was 5 O) 2.35 18.8 14.9 15.3 15.1 0.59", "O 89 (InZn3) 2.42 4.69 4.16 3.95 4.33 0.14", "O 149 (InZn3) 2.46 -1.68 4.43 4.25 4.57 0.90", "O 108 (InZn3) 2.68 -1.62 1.95 1.84 2.04 0.37", "Zn 36 (4 O) 2.76 21.6 24.7 25.3 25.2 0.58", "O 107 (Zn4) 2.98 -2.68 1.92 1.84 1.97 0.69", "O 80 (InZn3) 3.00 1.16 2.28 2.04 2.39 0.73", "O 85 (InZn3) 3.08 3.24 -2.41 -2.24 -2.56 0.70", "Zn 62 (4 O) 3.08 27.0 15.2 15.3 15.5 0.36", "In 12 (5 O, was 6 O) 3.31 231 235 -231 251 0.99", "Zn 54 (3 O, was 4 O) 3.34 26.5 54.6 55.6 55.1 0.27", "Zn 57 (4 O) 3.42 15.3 17.4 17.7 17.9 0.55", "O 151 (In2Zn2) 3.52 -2.75 1.97 1.82 2.12 0.86", "O 113 (InZn3, was InZn4) 3.58 2.56 3.08 2.99 3.17 0.59", "O 90 (In2Zn2) 3.61 2.44 3.25 3.13 3.38 0.61", "O 104 (In2Zn2) 3.63 -1.73 1.25 1.16 1.31 0.44", "Zn 61 (4 O) 3.67 -18.9 21.2 21.7 21.5 0.40", "O 154 (InZn3) 3.71 -3.16 -2.58 2.47 -2.65 0.95", "In 15 (6 O) 3.93 -166 -104 -103 -111 0.60"]}, "run_times": ["r²SCAN ground state, with core levels and field gradients, in VASP, 2 runs (155 to 156 atoms): 590 to 621 s each on 16 vCPUs (AMD EPYC).", "LAK ground state, with core levels and field gradients, in VASP (155 atoms): 574 s on 16 vCPUs (AMD EPYC).", "HSE06 ground state, with core levels and field gradients, in VASP (155 atoms): 3,149 s on 16 vCPUs (Intel Xeon)."]}